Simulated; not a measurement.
{"formula": "InGaTeSe", "space_group": "P3m1", "property": "large polarons", "method": {"name": "r²SCAN+rVV10, by Fröhlich's model and Feynman's solution of it, from the band masses, the Born charges and the vibrations at Γ, with the response to a field in r²SCAN", "program": "dft", "known_error": "In our tests on six simple semiconductors and halides, the electrons' coupling lay within 20% of the value that follows from measurements in five (listed by Devreese, arXiv:cond-mat/0004497) and was half of it in CuCl (whose measured phonon we took from memory), and holes, edges of d or f bands and compounds of Pb, Bi or Po weren't tested."}, "notes": ["Spin–orbit coupling is left out. Where an edge is made of the levels of In or Te or Se, other than s levels, it can change that carrier's mass severalfold, and the other values change with the mass.", "Masses are in electron masses, at the polar phonons' energy from each band edge, and α is the Fröhlich coupling. The model leaves out short-range forces, which can trap a carrier whatever its α.", "Here k is in the reciprocal vectors of the cell that is given."], "caution": "Some of these results are doubtful; see the notes after them.", "structure": {"cell": {"a": 4.052, "c": 8.402}, "sites": [["In", "1a", 0, 0, 0], ["Ga", "1a", 0, 0, 0.3099], ["Te", "1b", "1/3", "2/3", 0.8202], ["Se", "1c", "2/3", "1/3", 0.4328]], "relaxed_in": "r²SCAN+rVV10", "starting_structure": "a calculated one from the Alexandria database"}, "values": {"electron_frohlich_coupling": 0.249, "electron_polaron_binding_meV": 6.0, "electron_polaron_mass_m_e": 0.16, "hole_frohlich_coupling": 0.391, "hole_polaron_binding_meV": 9.5, "hole_polaron_mass_m_e": 0.29, "mean_longitudinal_polar_phonon_meV": 24}, "ground_state": {"method": "r²SCAN+rVV10", "program": "dft", "energy_above_hull_meV_per_atom": 97, "magnetic_order": "none"}, "notes_on_the_results": {"notes": ["ε∞ is 9.28 and ε₀ is 12.0, and 1/ε∞ − 1/ε₀, as a mean over directions, is 0.0241. The longitudinal polar modes that screen most lie at about 24 meV.", "Electrons, at A: the conductivity mass is 0.16, and α uses ⟨√m⟩² = 0.17. Summed over the polar modes, α is 0.25, and with a mean phonon of 24 meV the length √(ħ/2mω) is 30.6 Å. The polaron is bound by 6.0 meV, and its mass is 0.16.", "Holes, at a point near k = (0.03, 0.05, 0.5): the conductivity mass is 0.27, and α uses ⟨√m⟩² = 0.38. Summed over the polar modes, α is 0.39, and with a mean phonon of 24 meV the length √(ħ/2mω) is 20.5 Å. The polaron is bound by 9.5 meV, and its mass is 0.29. With the band's anisotropy, the coupling is taken to add to the polaron's mass as α = 0.53 would in a round band. By direction and band, the masses run from about 0.11 to 2.3 or more, so one mass stands for them only roughly.", "With so narrow a calculated gap, ε∞ and a light band's mass can be far off, and the polarons' values with them.", "The remaining notes are on the crystal's structure and ground state.", "In r²SCAN+rVV10, a gap as narrow as this crystal's is often half the real one, or less."]}, "run_times": {"this_property": ["r²SCAN+rVV10 finite-difference Γ-point phonons with their ground state (4 atoms, 405 k-points): 38 s on 16 vCPUs (Intel Xeon).", "r²SCAN DFPT permittivity and Born charges with their ground state (4 atoms, 405 k-points, 700-point k-mesh for the density and further k-points of its own for the field's response): 45 s on 16 vCPUs (Intel Xeon).", "r²SCAN+rVV10 single point with band energies, 2 runs (4 atoms, 243 k-points): 12 s (bands at 1 k-point) and 19 s (bands at 56 k-points) on 4 vCPUs (Intel Xeon).", "r²SCAN+rVV10 single point with band energies (4 atoms, 243 k-points, bands at 393 k-points): 5 s on 16 vCPUs (AMD EPYC).", "Together these used 26 vCPU-minutes."]}}